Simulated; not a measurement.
{"formula": "LiAcSbH", "space_group": "P3m1", "property": "Mössbauer parameters", "of": {"nucleus": "121Sb"}, "method": {"name": "r²SCAN", "program": "dft", "known_error": "In our tests its isomer shifts missed 16 measured ones by 0.5 mm/s on average, and its quadrupole couplings missed 83 measured ones of various elements, three of them Sb's, by 10% in the median."}, "notes": ["The parameters are for atoms at rest. Velocities are for the γ ray of 37.13 keV. The coupling is eQVzz, for the ground level's tabulated quadrupole moment Q of −543 mb (Stone, IAEA, INDC(NDS)-0833, 2021).", "The isomer shift is against InSb, from the density at the nucleus by a straight line that is fitted to the measured shifts of 16 sites. In our tests that line put InSb itself at +0.47 mm/s, and not at zero. How well it ranks similar crystals hasn't been tested.", "Spin–orbit coupling is left out, which can move the gradients at and beside Sb. In our tests it moved some heavy elements' by next to nothing, and Bi's in Bi₂Se₃ by over half.", "The remaining notes are on the crystal's structure and ground state.", "The gap in r²SCAN is typically 20 to 30% too narrow, by our tests."], "structure": {"cell": {"a": 4.598, "c": 4.644}, "sites": [["Li", "1a", 0, 0, 0], ["Ac", "1b", "1/3", "2/3", 0.4608], ["Sb", "1c", "2/3", "1/3", 0.951], ["H", "1a", 0, 0, 0.4292]], "relaxed_in": "r²SCAN", "starting_structure": "a calculated one from the Alexandria database"}, "values": {"sites": {"Sb": {"isomer_shift_mm_per_s": 1.77, "quadrupole_coupling_mm_per_s": -0.49, "Vzz_1e21_V_per_m2": 1.12, "asymmetry": 0, "Vzz_axis": "along c"}}}, "ground_state": {"method": "r²SCAN", "program": "dft", "energy_above_hull_meV_per_atom": 0, "magnetic_order": "none"}, "notes_on_the_results": {"notes": ["By Löwdin's projections, Sb's valence shell holds 1.45 s and 4.03 p electrons, of which the p orbital along the axis of Vzz holds 1.31 electrons, and the two across it 1.36 each on average. These counts move charge from anions to cations, so they compare only between sites with like neighbours, and to about 0.03 electron. In our tests an imbalance of under 0.2 electron followed the gradient poorly. In a few test crystals an s electron was worth about −19 mm/s of shift, and a p electron +1."]}, "run_times": {"this_property": ["r²SCAN single point with electric field gradients (4 atoms, 486 k-points): 14 s on 4 vCPUs (Intel Xeon).", "r²SCAN single point (4 atoms, 486 k-points): 13 s on 4 vCPUs (Intel Xeon).", "Together these used 1.8 vCPU-minutes."]}}